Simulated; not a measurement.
{"formula": "Ca2Ni3ZnAs4", "space_group": "P-4m2", "property": "Bader charges", "method": {"name": "r²SCAN, with Bader's analysis of the density", "program": "our DFT code", "known_error": "In our tests on over 100 crystals, our DFT code's and VASP's mean charges of an element differed by 0.01 e in the median, and by about 0.3 e at most, in perchlorates, where our DFT code's match a calculation with all the electrons."}, "notes": ["Sites are numbered by element in the order of the structure's list, and are given only where an element's atoms differ by 0.05 e or more.", "A Bader charge is not an oxidation state: in a salt it's usually smaller, and in an alloy it also counts how the atoms share the space.", "Our own script averages the atoms' charges, and gives any maximum of the density on a bond between two like atoms of a non-metal or metalloid to those atoms.", "Electrons between the atoms, as in an electride, count as an atom's unless the density has a maximum there."], "values": {"mean_charges_e": {"Ca": 1.42, "Ni": -0.14, "Zn": 0.43, "As": -0.71}, "charges_of_unlike_sites_e": {"Ni1": -0.07, "Ni2": -0.18, "As1": -0.44, "As2": -0.43, "As3": -0.98}, "mean_basin_volumes_Å3": {"Ca": 13.2, "Ni": 14.2, "Zn": 13.8, "As": 21.4}}, "structure": {"cell": {"a": 4.137, "c": 9.841}, "sites": [["Ca", "2g", 0, 0.5, 0.2587], ["Ni", "1a", 0, 0, 0], ["Ni", "2g", 0, 0.5, 0.6173], ["Zn", "1b", 0.5, 0.5, 0], ["As", "1c", 0.5, 0.5, 0.5], ["As", "1d", 0, 0, 0.5], ["As", "2g", 0, 0.5, 0.8562]], "relaxed_in": "r²SCAN", "starting_structure": "a calculated one from the Alexandria database"}, "ground_state": {"method": "r²SCAN", "program": "our DFT code", "energy_above_hull_meV_per_atom": 52, "magnetic_order": "none"}, "run_times": {"this_property": ["Our DFT code, r²SCAN single point with Bader charges (10 atoms, 576 k-points): 53 s on 4 vCPUs (AMD EPYC)."]}}